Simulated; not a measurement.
{"formula": "Sr2Pt4Ga3As", "space_group": "P-4m2", "property": "orbital make-up of the electronic states", "method": {"name": "r²SCAN, with Löwdin's projections of the states", "program": "our DFT code", "known_error": "In our tests on 61 crystals, our DFT code and VASP agreed within 0.05 eV on a centre and 1 point on a share nine times in ten, but another choice of orbitals often changes a share by 10 to 60% of itself, and typically moves a centre by 0.1 eV, or by 0.3 for an early metal's d and 0.7 for a metal's p."}, "notes": ["Our DFT code projects the states on free atoms' orbitals, made orthogonal by Löwdin's method, and our own script averages over energy, so counts and shares are approximate.", "A shell's centre is the mean energy of the middle 80% of its filled states, over all its element's atoms, and its marks are the means around their 10% and 90% points. Its count includes its share of the bonds, so a formally empty shell has one too.", "Energies are from the Fermi level, and states are counted down to −12 eV, or −17 for Ga 4s, Ga 4p, As 4s and As 4p. A shell may have gaps between its marks, so its centre is a mean and needn't be a level. Weight in a distant band can pull a mark far out, and the centre too.", "Densities of states are of both spins, and are converged to about 5%, except beside narrow peaks and in dips. Those at the Fermi level are averaged over about 0.1 eV, so beside a steep edge they take in its tail.", "The rest of the states lies in shells that aren't named, such as most elements' outer s, or in no orbital, as between the atoms. Most metals' empty p shells aren't projected on, so their neighbours' counts and shares take in part of that weight.", "The empty d shell of Sr is projected on for the shares, and not for the counts.", "The d shell of Sr is wide enough to take in part of the neighbours' states, so its weight at the Fermi level can be too high.", "These states are calculated without spin–orbit coupling, which would split Pt 5d."], "structure": {"cell": {"a": 4.471, "c": 9.909}, "sites": [["Sr", "2g", 0, 0.5, 0.2504], ["Pt", "1a", 0, 0, 0], ["Pt", "1b", 0.5, 0.5, 0], ["Pt", "2g", 0, 0.5, 0.6223], ["Ga", "1c", 0.5, 0.5, 0.5], ["Ga", "2g", 0, 0.5, 0.8774], ["As", "1d", 0, 0, 0.5]], "relaxed_in": "r²SCAN", "starting_structure": "a calculated one from the Alexandria database"}, "values": {"filled_shells": {"Pt 5d": {"electrons_per_atom": 9.1, "centre_eV": -3.54, "lower_mark_eV": -5.3, "upper_mark_eV": -2.0}, "Ga 4s": {"electrons_per_atom": 1.4, "centre_eV": -6.78, "lower_mark_eV": -8.6, "upper_mark_eV": -1.4}, "Ga 4p": {"electrons_per_atom": 2.3, "centre_eV": -3.4, "lower_mark_eV": -6.3, "upper_mark_eV": -0.6}, "As 4s": {"electrons_per_atom": 1.7, "centre_eV": -11.61, "lower_mark_eV": -12.6, "upper_mark_eV": -4.2}, "As 4p": {"electrons_per_atom": 3.7, "centre_eV": -4.05, "lower_mark_eV": -6.9, "upper_mark_eV": -0.7}}, "states_at_the_fermi_level_per_eV_per_atom": 0.36, "mean_states_per_eV_per_atom_in_ranges_from_the_fermi_level": {"−1.5 to 0 eV": 0.41, "−0.3 to 0 eV": 0.39, "0 to 0.3 eV": 0.38, "0 to 1.5 eV": 0.42}, "shares_at_the_fermi_level_percent": {"Pt 5d": 30, "Ga 4p": 29, "Sr 4d": 15, "As 4p": 8, "Ga 4s": 7, "As 4s": 1, "the rest": 10}, "states_at_the_fermi_level_per_eV_per_atom_of_its_element": {"Sr 4d": 0.27, "Pt 5d": 0.27, "Ga 4s": 0.086, "Ga 4p": 0.35, "As 4s": 0.05, "As 4p": 0.29}}, "ground_state": {"method": "r²SCAN", "program": "our DFT code", "energy_above_hull_meV_per_atom": 57, "magnetic_order": "none"}, "notes_on_the_results": {"notes": ["Within 1.5 eV of the Fermi level the density of states, per eV and atom and averaged over about 0.1 eV, is highest (0.56) at +1.20 eV. Within 1.5 eV of the Fermi level it is lowest (0.26) at the lower end of that range."]}, "run_times": {"this_property": ["Our DFT code, r²SCAN single point with density of states, 2 runs (10 atoms, 256 k-points, 1,575-point k-mesh for the density of states): 35 to 38 s each on 16 vCPUs (AMD EPYC).", "Of these, the runs added for the analysis of the shells (methods run: r²SCAN) used 10 vCPU-minutes.", "Of these, the runs added for the analysis of the Fermi level (methods run: r²SCAN) used 9.3 vCPU-minutes.", "A calculation may also rest on runs that weren't added for it."]}}